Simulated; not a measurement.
{"formula": "NaPrTe2", "space_group": "Fd-3m", "property": "point defect", "of": {"defect": "Na on Pr's site"}, "method": {"name": "HSE06 supercell at one k-point, with the atoms held where r²SCAN+rVV10 left them after a search in PBEsol, and corrected for its size", "program": "VASP 6.6.1, with our DFT code for the band gap and the permittivities, and pydefect 0.10.1 for the correction", "known_error": "This sort of defect wasn't checked systematically, but donors' levels deeper than 0.1 eV were 0.3 eV from measured ones on average, and anion vacancies' 0.5 eV; it binds localised holes less deeply than our study in r²SCAN, by up to 2 eV in the widest gaps."}, "notes": ["Charges from 0 to −2 were calculated, in a supercell of 64 atoms whose images lie 12.9 Å apart. There, at one mean-value k-point, away from Γ, VASP relaxed nine defect structures with PBEsol, and then, with r²SCAN+rVV10, the best at each charge that the defect held. A relaxation stops, often at its first step in the second functional, once it is predicted to gain under 4 meV more in the first or 8 meV in the second, and that gain is counted. One that runs out of steps may have up to 50 meV left. The size correction (after Kumagai and Oba) uses a static permittivity of 15.7.", "This Na has no valence electron left to give once the defect's charge is −2, so at 0 the further holes are on the host's atoms. Only the nearest neighbours are listed, so longer bonds may be left out.", "The remaining notes are on the crystal's structure and ground state.", "Pr is calculated as trivalent, with its 4f electrons held in the core, so their moment and levels are left out. Its PAW file is pslibrary's, regenerated with an added f projector that was set by agreement with VASP.", "The gap in r²SCAN+rVV10 is typically 20 to 30% too narrow, by our tests.", "With spin–orbit coupling a gap in r²SCAN+rVV10 is usually too narrow, so it needn't be nearer the real one than the gap without.", "The ground state's values with spin–orbit coupling are our DFT code's without it, plus the changes that VASP finds in r²SCAN, since our DFT code can't add it with our PAW files that hold 4f electrons in the core."], "caution": "Some of these results are doubtful; see the notes after them.", "values": {"host_band_gap_eV": 1.62, "stable_charges": null, "transition_levels": [{"charges": "0/-2", "above_valence_band_eV": null, "below_conduction_band_eV": null}]}, "structure": {"origin_choice": 2, "cell": {"a": 12.869}, "sites": [["Na", "16c", 0, 0, 0], ["Pr", "16d", 0.5, 0.5, 0.5], ["Te", "32e", 0.2516, 0.2516, 0.2516]], "relaxed_in": "r²SCAN+rVV10", "starting_structure": "a measured one from the Crystallography Open Database"}, "ground_state": {"method": "r²SCAN+rVV10", "program": "our DFT code", "energy_above_hull_meV_per_atom": 0, "magnetic_order_without_4f_moments": "none"}, "notes_on_the_results": {"notes": ["VASP then ran HSE06 on three of the defect's structures and on the perfect cell, with the atoms held. Those are the states that were stable in r²SCAN or might become so, and the hybrid hasn't tested any other charge. The valence-band top is the perfect cell's highest level, moved by r²SCAN's step from its k-point to the true top, and the gap of 1.6 eV is HSE06's by our DFT code. These values leave out spin–orbit coupling, which narrows the ground state's gap by 0.29 eV. The 4f electrons of Pr are held in the core, so any band edge, level or trapping that they would bring is left out.", "As the Fermi level rises through the gap, the defect's charge seems to go from 0 to −2. (0/−2) isn't settled: at a charge of −1, the study in r²SCAN, with self-interaction taken out, traps its hole, and the hybrid binds it less than that study does, and by under 0.6 eV if at all, on a structure from that study. Whatever that state's energy, the charges 0 and −2 cross 0.34 eV above the valence-band top and 1.29 eV below the conduction-band bottom. The charge of 0 may not be stable at all, since the state at a charge of −1 may lie lower. No positive state was found to be stable in the gap.", "Counting from the valence-band top, the study from r²SCAN+rVV10's energies, in the same gap, has (0/−1) unsettled at 0.13 eV; (−1/−2) at 0.35 eV. That study's energy at a charge of −1 isn't plain r²SCAN's, whose self-interaction tends to spread a carrier. The trapped hole's energy is taken from its orbital, as calculated in the same structure without that carrier.", "At a charge of −2, it has 6 Te at 3.27 Å, where Pr had 6 Te at 3.20 Å. At a charge of 0, it has 6 Te at 2.98 to 3.36 Å, where Pr had 6 Te at 3.20 Å, and lies 0.6 Å off the site, and 2 Te atoms have moved 0.8 Å towards the defect's site, and two Te have formed a bond of 2.86 Å.", "With self-interaction taken out, the study in r²SCAN traps a hole 0.35 eV from the valence-band top, at a charge of −1. Methods can differ by half an eV or more on such a carrier, even on one structure.", "No run was made at a positive charge, since the search stops where PBEsol shows no level of the defect's own for more holes, so such a state isn't ruled out.", "These further numbers aren't settled. A state at a charge of −1 isn't counted, since a carrier is bound less than in r²SCAN with its self-interaction taken out. If it is counted, then by HSE06's own states, at 0, −1 and −2, the metastable (−1/−2) lies 0.10 eV above the valence-band top. The energy of so spread a hole depends on the cell. At its one k-point, the perfect crystal's highest filled level lies 0.10 eV below the valence-band top, and the hole gains up to 0.06 eV by exchange with itself.", "The remaining notes are on the crystal's structure and ground state.", "The ground state's band edges weren't searched for again with spin–orbit coupling, so its gap with that may be too wide."]}, "run_times": {"this_property": ["Our DFT code, r²SCAN single point, 2 runs (16 atoms): 5 s (16 k-points) and 10 s (4×4×4 k-mesh) on 4 vCPUs.", "Our DFT code, r²SCAN single point with band energies, 3 runs (16 atoms): from 9 s (16 k-points, bands at 2 k-points) to 35 s (16 k-points, bands at 22 k-points) on 4 vCPUs (Intel Xeon), summing to 59 s.", "Our DFT code, HSE06 single point (16 atoms, 3×3×3 k-mesh): 66 s on 16 vCPUs (Intel Xeon).", "Our DFT code, r²SCAN DFPT Γ-point phonons, permittivity and Born charges with their ground state (16 atoms, 4×4×4 k-mesh, 6×6×6 k-mesh for the field's response in a reduced basis): 2.1 min on one H100 GPU.", "pydefect, finite-size charge corrections, 15 runs: 2 to 4 s each on 4 vCPUs, summing to 33 s.", "Its runs, timed or not, include those on the perfect crystal, and the semilocal search for the defect's structures."]}}